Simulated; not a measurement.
{"formula": "Ba2CaPd3Sb4", "space_group": "P-4m2", "property": "Bader charges", "method": {"name": "r²SCAN+rVV10, with Bader's analysis of the density", "program": "our DFT code", "known_error": "In our tests on over 100 crystals, our DFT code's and VASP's mean charges of an element differed by 0.01 e in the median, and by about 0.3 e at most, in perchlorates, where our DFT code's match a calculation with all the electrons."}, "notes": ["Sites are numbered by element in the order of the structure's list, and are given only where an element's atoms differ by 0.05 e or more.", "A Bader charge is not an oxidation state: in a salt it's usually smaller, and in an alloy it also counts how the atoms share the space.", "Our own script averages the atoms' charges, and gives any maximum of the density on a bond between two like atoms of a non-metal or metalloid to those atoms.", "Electrons between the atoms, as in an electride, count as an atom's unless the density has a maximum there.", "The values leave out spin–orbit coupling."], "structure": {"cell": {"a": 4.758, "c": 11.652}, "sites": [["Ba", "2g", 0, 0.5, 0.2645], ["Ca", "1a", 0, 0, 0], ["Pd", "1b", 0.5, 0.5, 0], ["Pd", "2g", 0, 0.5, 0.6114], ["Sb", "1c", 0.5, 0.5, 0.5], ["Sb", "1d", 0, 0, 0.5], ["Sb", "2g", 0, 0.5, 0.8455]], "relaxed_in": "r²SCAN+rVV10", "starting_structure": "a calculated one from the Alexandria database"}, "values": {"mean_charges_e": {"Ba": 1.29, "Ca": 1.34, "Pd": -0.66, "Sb": -0.48}, "charges_of_unlike_sites_e": {"Sb1": 0.03, "Sb2": 0.03, "Sb3": -0.99}, "mean_basin_volumes_Å3": {"Ba": 27.1, "Ca": 14.2, "Pd": 24.2, "Sb": 30.7}}, "ground_state": {"method": "r²SCAN+rVV10", "program": "our DFT code", "energy_above_hull_meV_per_atom": 67, "magnetic_order": "none"}, "run_times": {"this_property": ["Our DFT code, r²SCAN+rVV10 single point with Bader charges (10 atoms, 384 k-points): 63 s on 4 vCPUs (AMD EPYC)."]}}